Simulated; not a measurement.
{"formula": "NiSi", "space_group": "Pnma", "property": "dilute substitutional solute", "of": {"solute": "B", "on_the_site_of": "Si"}, "method": {"name": "r²SCAN supercell, relaxed in a fixed cell and corrected for its strain", "program": "dft", "known_error": "In pure non-magnetic metals, plain r²SCAN missed 22 measured heats of solution by 0.13 eV on average and up to 0.5, 32 changes of volume by 0.6 Å³ and up to 3.8, with transition metals' the worst, and 18 bindings with a vacancy by 0.07 eV and up to 0.2, and all three heats at saturation were 0.3 to 0.7 eV too high; no compound was checked."}, "notes": ["One atom of B took the place of one of Si in a supercell of 64 atoms that repeats every 10.1 Å, and the atoms were relaxed in the fixed cell.", "No site between the atoms was calculated, and B usually prefers one in a metal. Each relaxation kept its starting symmetry, so a lower form with less would have been missed. Zero-point motion and the entropy of vibrations are left out."], "caution": "The crystal's structure or ground state is in some doubt; see the notes after the results.", "structure": {"cell": {"a": 5.104, "b": 3.354, "c": 5.558}, "sites": [["Ni", "4c", 0.0078, 0.25, 0.1888], ["Si", "4c", 0.1787, 0.25, 0.5841]], "relaxed_in": "r²SCAN", "starting_structure": "a measured one from the Crystallography Open Database"}, "values": {"replaces": "Si", "heat_of_solution_from_its_element_eV": 1.05, "chemical_potential_of_the_replaced_atom_for_that_heat_from_its_element_eV": -0.31, "heat_of_solution_at_saturation_eV": 1.05, "change_of_volume_Å3_per_solute_atom": -6.6}, "ground_state": {"method": "r²SCAN", "program": "dft", "energy_above_hull_meV_per_atom": 0, "magnetic_order": "none"}, "notes_on_the_results": {"notes": ["Its heat of solution on Si is 1.05 eV, counted from α-rhombohedral B (space group R-3m). That is for the growth of the host that favours the solute most, with a chemical potential, counted from the element at 0 K, of −0.31 eV for Si, in equilibrium with solid Ni₂Si from the Materials Project. None of the compounds of B that were calculated would form first in that growth, so the heat at saturation is the same. The higher that is, the less dissolves there. The other elements' sites weren't calculated, and may be cheaper.", "Relaxing moves the nearest atoms: 6 Ni by 0.02 to 0.20 Å inwards; 2 Si by 0.05 Å inwards on average. By the cell's stress and the host's bulk modulus, each atom of B would shrink the crystal by 6.6 Å³, or 56% of a mean atom's volume. For the fixed cell's strain, 0.02 eV has been taken off its energy there. No moment was put on the solute.", "The remaining notes are on the crystal's structure and ground state.", "Learned potentials relaxed some other structures of this formula and put them higher, and DFT didn't calculate them, so one may still be lower."]}, "run_times": {"this_property": ["Choice of a supercell: 2 s on 16 vCPUs (Intel Xeon).", "r²SCAN single point, 4 runs: from 8 s (8 atoms, 1,536 k-points) to 3.4 min (64 atoms, 192 k-points) on 16 vCPUs (AMD EPYC), summing to 5.0 min.", "r²SCAN single point (8 atoms, 1,536 k-points): 13 s on 4 vCPUs (AMD EPYC).", "r²SCAN relaxation in a fixed cell, 2 runs (64 atoms, 3×3×3 k-mesh): 42 s (4 steps) and 66 s (6 steps) on 16 vCPUs (AMD EPYC).", "Together these used 1.8 vCPU-hours.", "Its runs, timed or not, include those on the perfect crystal, but not any shared ones behind its elements' energies and its competing phases."]}}